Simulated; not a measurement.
{"formula": "PaGeO4Cl", "space_group": "C2/m", "property": "band gap", "method": {"name": "HSE06, without phonons or spin–orbit coupling, but for the values that name the coupling", "program": "dft", "known_error": "In our three tests on gaps that end in an empty f level, HSE06 without spin–orbit coupling lay 0 to 1.1 eV above the measured optical gap."}, "notes": ["The change that spin–orbit coupling makes to the gap is from HSE06 made self-consistent with it.", "Coordinates of k are in the reciprocal axes of the conventional cell.", "The remaining notes are on the crystal's structure and ground state.", "Few compounds of Pa have been made, so a missing competing phase is likelier than usual."], "values": {"band_gap_eV": 4.16, "gap_type": "direct", "valence_top_at": "Γ", "conduction_bottom_at": "Γ", "least_direct_gap_eV": 4.16, "band_gap_with_spin_orbit_eV": 4.07, "least_direct_gap_with_spin_orbit_eV": 4.07}, "structure": {"cell": {"a": 10.09, "b": 6.918, "c": 6.774, "beta": 107.01}, "sites": [["Pa", "4i", 0.2416, 0, 0.142], ["Ge", "4i", 0.3627, 0, 0.7276], ["O", "4i", 0.287, 0, 0.4635], ["O", "4i", 0.4584, 0, 0.2117], ["O", "8j", 0.1993, 0.3098, 0.1485], ["Cl", "4i", 0.0152, 0, 0.7715]], "relaxed_in": "r²SCAN", "starting_structure": "a calculated one from the Alexandria database"}, "ground_state": {"method": "r²SCAN", "program": "dft", "energy_above_hull_meV_per_atom": 40, "band_gap_eV": 2.98, "band_gap_with_spin_orbit_eV": 2.82, "magnetic_order": "none"}, "notes_on_the_results": {"notes": ["The valence bands are as high at the zone-boundary point k = (0.5, 0.5, 0), to within 0.01 eV."]}, "run_times": {"this_property": ["HSE06 single point with band energies, 2 runs (14 atoms): 31 s (18 k-points, bands at 2 k-points) and 2.1 min (48 k-points, bands at 9 k-points) on 16 vCPUs (Intel Xeon).", "HSE06+SOC single point with band energies (14 atoms, 18 k-points, bands at 2 k-points): 3.6 min on 16 vCPUs (Intel Xeon).", "Together these used 1.7 vCPU-hours."]}}